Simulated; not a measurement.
{"formula": "MgWO4", "space_group": "P2/c", "property": "a calculation that gave no result", "of": "the paramagnet's gap, local moments and mass enhancement, from its d electrons' repulsion", "method": {"name": "DFT+DMFT, starting from the crystal as relaxed in r²SCAN", "program": "Quantum ESPRESSO 7.5", "settings": {"double_counting": "following", "kelvin": 600, "anion_u": true}, "in_general": "Dynamical mean-field theory solves open d shells' density–density repulsion by quantum Monte Carlo, without magnetic order, spin–orbit coupling or correlations between atoms. It starts from DFT, with a fixed U lowering anions' p levels. U is from linear response (±0.5 eV), and J 70% of the atom's. Gaps are mostly within 1 eV of measurement (Fe₂O₃'s is nearly doubled), γ within about threefold. Some Mott insulators stay metallic. Its bands are r²SCAN's, or PBEsol's if that loop fails, lets a d count run away or loses a high spin. In our tests its gaps on r²SCAN's and PBEsol's bands differed by up to about 0.8 eV, either way. On r²SCAN's its γ was lower in 9 of 10 metals, typically by 15%, and so further below measurement in 8. On r²SCAN's bands over a third of the high-spin oxides of Mn, Fe and Co didn't settle, and so got no values. On PBEsol's, the fluoride MnF₂'s gap is 2 to 4 eV too narrow. Quantum ESPRESSO gives the bands and U. TRIQS gives the orbitals and lattice sums, and w2dynamics the Monte Carlo, which TRIQS repeats. Our own scripts run the loop, fit the self-energy, and derive gaps, masses and γ."}, "notes": ["Its times may leave out other runs that it had begun."], "structure": {"cell": {"a": 4.685, "b": 5.687, "c": 4.923, "beta": 90.5}, "sites": [["Mg", "2e", 0, 0.1712, 0.25], ["W", "2f", 0.5, 0.6827, 0.25], ["O", "4g", 0.243, 0.1229, 0.5995], ["O", "4g", 0.284, 0.3925, 0.0634]], "relaxed_in": "r²SCAN", "starting_structure": "a measured one from the Crystallography Open Database"}, "notes_on_the_results": {"notes": ["In PBEsol without spin, the d shell of W has under 0.25 states in the nearest 1.5 eV of the filled bands or of the empty ones. That is this method's cut-off, so it finds no open shell to correlate."]}, "run_times": {"this_calculation": ["Quantum ESPRESSO, PBEsol ground state with its orbital projections (12 atoms): 17 s on 16 vCPUs (Intel Xeon)."]}}